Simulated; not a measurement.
{"formula": "WMoS4", "space_group": "Amm2", "property": "core-level shift in X-ray photoemission", "of": {"line": "S 2p", "reference": "2H-TaS₂, in space group 194"}, "method": {"name": "r²SCAN without spin–orbit coupling, with a core electron taken out of one atom in a supercell of 48 atoms, and the valence electrons relaxed (ΔSCF). Our own script subtracts the reference crystal's result", "program": "VASP 6.6.1, with our DFT code and pydefect 0.10.1 for a charged supercell's images", "known_error": "In our tests on 31 lines of mostly covalent crystals with a gap and no oxygen or halogen, it missed the measured shifts by 0.3 eV on average, usually too high, and by about 0.9 in diamond, AlN and ZnS, while in ionic oxides most shifts were about 1 eV too high."}, "notes": ["The hole leaves the supercell charged. The screening part includes a correction of +0.14 eV for its periodic images, with the electrons' permittivity of 5.3 to 13.9 that our DFT code gives in r²SCAN.", "Counted from the valence band's top, as the known error's measurements of such crystals are too, a shift tells as much of that top as of the atom's charge. Counted from the Fermi level, as most spectra are, the line would lie higher by up to that top's real distance from the conduction band. The top is r²SCAN's, whose error differs between kinds of state, so a small shift between two crystals with unlike tops may be the functional's.", "The sites of S are numbered as the structure lists them, and a value without a site is the mean over its atoms.", "A positive shift is a higher binding energy than the reference's. The initial-state part is from the level's depth in the ground state, and the screening part is positive where the hole is screened less well than in the reference. Satellites, vibrations and surfaces are left out.", "The level's depth is from the crystal's own cell, and the screening part from two runs of the supercell with the same settings, with the hole and without. There the hole's atom is a species of its own, and the others may have softer PAW files.", "The reference was calculated at its measured structure.", "The remaining notes are on the crystal's structure and ground state.", "The gap in r²SCAN+rVV10 is typically 20 to 30% too narrow, by our tests."], "caution": "The crystal's structure or ground state is in some doubt; see the notes after the results.", "values": {"binding_energy_from_the_valence_band_top_eV": 161.93, "binding_energy_shift_eV": 1.12, "initial_state_part_eV": 0.83, "screening_part_eV": 0.29, "binding_energy_from_the_valence_band_top_by_site_eV": {"S1": 161.9, "S2": 161.96}, "binding_energy_shift_by_site_eV": {"S1": 1.09, "S2": 1.15}, "initial_state_part_by_site_eV": {"S1": 0.82, "S2": 0.83}, "screening_part_by_site_eV": {"S1": 0.27, "S2": 0.31}, "counted_from": "the valence band's top", "reference_counted_from": "the Fermi level"}, "structure": {"cell": {"a": 3.179, "b": 12.642, "c": 5.488}, "sites": [["W", "2a", 0, 0, 0], ["Mo", "2b", 0.5, 0, 0.4978], ["S", "4d", 0, 0.1233, 0.3319], ["S", "4e", 0.5, 0.1231, 0.8329]], "relaxed_in": "r²SCAN+rVV10", "starting_structure": "a calculated one from the Open Quantum Materials Database"}, "ground_state": {"method": "r²SCAN+rVV10", "program": "our DFT code", "energy_above_hull_meV_per_atom": 3, "magnetic_order": "none"}, "notes_on_the_results": {"notes": ["The remaining notes are on the crystal's structure and ground state.", "The crystal's relaxation moved far from the starting structure."]}, "run_times": {"this_property": ["Our DFT code, r²SCAN DFPT permittivity and Born charges with their ground state (6 atoms, 320 k-points, further k-points of its own for the field's response): 15 s on 16 vCPUs (AMD EPYC).", "pydefect, image-charge correction: 2 s on 4 vCPUs (AMD EPYC).", "Its runs, timed or not, include those on its reference."]}}